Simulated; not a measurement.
{"formula": "Ce4Rh4Si3", "space_group": "C2/c", "property": "relaxed structure and formation energy", "method": {"name": "r²SCAN", "program": "dft", "known_error": "On alloys and other crystals with few anions or none in our tests, it missed measured formation enthalpies by 0.05 eV per atom and volumes by 1.5% on average. Its competing phases and elements may have used any of our builds. Put on one zero, their energies agreed within 0.13 meV per atom in nine of ten, but about one magnetic run in fifty ended in another state."}, "notes": ["A learned potential took the relaxation's first steps, and DFT finished it. No distortion of lower symmetry was looked for, except any that an order of spins or orbitals brings, so the crystal may be unstable against one.", "The hull is built from a list of measured and predicted phases of these elements, in the same method. Most of those were relaxed by a learned potential and then loosely by DFT, which in a few left the potential's cell as it was.", "In our tests the cohesive energies of 22 transition metals missed by 0.4 eV per atom on average, and a compound carries its elements' errors in proportion.", "The states at the Fermi level are averaged over about 0.1 eV.", "A label such as Ce1 counts that element's sites, in the structure's order.", "The formation energy is relative to fcc Ce, fcc Rh and diamond Si.", "Our list of phases has no other structure of this formula, so none was compared.", "r²SCAN leaves the 4f electron of trivalent Ce at the Fermi level, which can make an insulator a metal. A partly filled 4f shell has several states in r²SCAN, and a calculation can end in one that is up to 0.1 eV per atom above the lowest.", "r²SCAN can give a metal moments that are too large, or that the real one lacks, and can choose the wrong order.", "The moment on Ce is the spin alone, without the orbital moment, which opposes the spin and is usually larger."], "caution": "Some of these results are doubtful; see the notes after them.", "values": {"formation_energy_eV_per_atom": -0.992, "energy_above_hull_meV_per_atom": 0, "cohesive_energy_eV_per_atom": 5.69, "band_gap_eV": 0.0, "states_at_fermi_level_per_eV_per_atom": 0.87, "unenhanced_sommerfeld_coefficient_mJ_per_K2_per_mol_of_atoms": 2.04, "density_g_per_cm3": 8.05, "volume_Å3_per_atom": 19.81, "magnetic_order": "ferromagnetic", "kind_of_order_is_decided_in_this_method": false, "net_moment_μB_per_formula_unit": 3.46, "dimensions_of_bonding": 3, "is_polar": false, "nearest_neighbours_Å": {"Rh–Si": 2.42, "Ce–Rh": 2.79}, "neighbours": {"Ce1": "5 Rh at 2.79 to 3.14 Å, 5 Si at 3.05 to 3.39 Å and 5 Ce at 3.35 to 3.82 Å", "Ce2": "7 Rh at 2.93 to 3.40 Å, 5 Si at 3.09 to 3.38 Å and 4 Ce at 3.43 to 3.82 Å", "Rh1": "3 Si (1 at 2.57 and 2 at 2.59 Å), 6 Ce at 2.79 to 3.14 Å and 1 Rh at 2.91 Å", "Rh2": "3 Si (1 at 2.42, 1 at 2.44 and 1 at 2.46 Å), 6 Ce at 2.91 to 3.40 Å and 1 Rh at 2.93 Å", "Si1": "4 Rh (2 at 2.57 and 2 at 2.59 Å) and 8 Ce at 3.26 to 3.39 Å [distorted icosahedron]", "Si2": "4 Rh at 2.42 to 2.59 Å and 6 Ce at 3.05 to 3.38 Å"}, "shortest_distances_of_other_pairs_Å": {"Si–Si": 3.93}, "lowest_mixture_of_other_formulas": [{"formula": "Ce3Rh3Si2", "space_group": "Pnma", "share_of_atoms": 0.727, "formation_energy_eV_per_atom": -0.962, "structure_is_from": "the Materials Project"}, {"formula": "CeRhSi", "space_group": "Pnma", "share_of_atoms": 0.273, "formation_energy_eV_per_atom": -1.008, "structure_is_by_analogy": true}], "energy_above_that_mixture_meV_per_atom": -17}, "structure": {"cell": {"a": 20.477, "b": 5.753, "c": 7.945, "beta": 111.32}, "sites": [["Ce", "8f", 0.0652, 0.1453, 0.1698], ["Ce", "8f", 0.1707, 0.387, 0.903], ["Rh", "8f", 0.0621, 0.3628, 0.5213], ["Rh", "8f", 0.2178, 0.145, 0.3208], ["Si", "4e", 0, 0.6337, 0.25], ["Si", "8f", 0.1741, 0.1208, 0.5678]], "relaxed_in": "r²SCAN", "before_relaxation": {"source": "a calculated one from the Materials Project", "space_group": "C2/c", "cell": {"a": 20.587, "b": 5.629, "c": 7.904, "beta": 110.15}, "sites": [["Ce", "8f", 0.0647, 0.1367, 0.1702], ["Ce", "8f", 0.1694, 0.3837, 0.9018], ["Rh", "8f", 0.0641, 0.3675, 0.5223], ["Rh", "8f", 0.22, 0.147, 0.3173], ["Si", "4e", 0, 0.6428, 0.25], ["Si", "8f", 0.1718, 0.116, 0.5594]]}}, "notes_on_the_results": {"notes": ["The relaxed crystal is itself among the listed phases, one from the Materials Project, and the Materials Project or the COD lists a sample in its space group.", "The magnetic order is undecided, since the lowest states are too close to rank with confidence."]}, "run_times": {"relaxation_and_ground_state": ["The learned potential PET-MAD, first guess at the structure, which DFT may not use (22 atoms): 13 s on 4 vCPUs (AMD EPYC).", "r²SCAN single point (22 atoms, 24 k-points, spin-polarised): 51 s on 4 vCPUs (AMD EPYC).", "r²SCAN single point, 60 runs: from 18 s (22 atoms, 135 k-points, light settings) to 3.7 min (22 atoms, 240 k-points, spin-polarised) on 16 vCPUs, summing to 87 min.", "r²SCAN relaxation (22 atoms, 96 k-points, spin-polarised, 6 steps): 74 s on 16 vCPUs (AMD EPYC).", "r²SCAN single point with band energies (22 atoms, 240 k-points, bands at 157 k-points, spin-polarised): 2.3 min on 16 vCPUs (AMD EPYC).", "Together these used 24 vCPU-hours."]}}